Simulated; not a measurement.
{"formula": "LuCuO3", "space_group": "Pnma", "property": "spin–orbit splittings at the band edges", "method": {"name": "r²SCAN with spin–orbit coupling", "program": "dft", "known_error": "In our tests on 11 semiconductors with no atom heavier than tellurium, r²SCAN's split-off energies were typically 5% under the measured ones (in Carrier and Wei, arXiv:cond-mat/0403409), while its gaps are usually too narrow, and its spin splittings have had only one test against measurement (Sakano et al., arXiv:1205.3005)."}, "notes": ["The bands, and so the gap, were made self-consistent with spin–orbit coupling, with no atom moved.", "The crystal has an inversion, which with time reversal keeps every level twofold, so no band's spins are split.", "r²SCAN puts lutetium's filled 4f level too high, so it may form the valence top here or mix into it, where a real crystal's doesn't.", "Coordinates of k are in the reciprocal axes of the conventional cell."], "caution": "The crystal's structure or ground state is in some doubt; see the notes after the results.", "values": {"r²SCAN_gap_without_the_coupling_eV": 0.43, "r²SCAN_gap_with_the_coupling_eV": 0.41, "valence_top_at": "zone-boundary point k = (0.5, 0, 0.5)", "conduction_bottom_at": "near k = (0, 0, 0.38)", "valence_spin_splitting_meV": 0, "valence_spin_splitting_coefficient_α_eV_Å": 0, "conduction_spin_splitting_meV": 0, "conduction_spin_splitting_coefficient_α_eV_Å": 0}, "structure": {"cell": {"a": 6.124, "b": 6.878, "c": 5.133}, "sites": [["Lu", "4c", 0.1036, 0.25, 0.4763], ["Cu", "4a", 0, 0, 0], ["O", "4c", 0.4499, 0.25, 0.6274], ["O", "8d", 0.1544, 0.5522, 0.7026]], "relaxed_in": "r²SCAN", "starting_structure": "a calculated one from the Open Quantum Materials Database"}, "ground_state": {"method": "r²SCAN", "program": "dft", "energy_above_hull_meV_per_atom": 47, "magnetic_order": "none"}, "notes_on_the_results": {"notes": ["Without the coupling, neither edge is a threefold level that lies clear of the other bands, so no split-off energy is given.", "The remaining notes are on the crystal's structure and ground state.", "Learned potentials relaxed some other structures of this formula and put them higher, and DFT didn't calculate them, so one may still be lower.", "In r²SCAN, a gap as narrow as this crystal's is often half the real one, or less."]}, "run_times": {"this_property": ["r²SCAN+SOC single point with band energies (20 atoms, 72 k-points, with a search for the band edges over many further k-points): 31 s on 16 vCPUs (AMD EPYC)."]}}